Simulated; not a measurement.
{"formula": "TiAu2", "space_group": "I4/mmm", "property": "altermagnetism and spin splitting", "method": {"name": "r²SCAN", "program": "dft", "known_error": "Its classing of a given order agreed with a second analysis for all 137 antiferromagnets in our tests, so it is as sure as the calculated order and structure."}, "notes": ["The values leave out spin–orbit coupling.", "The remaining notes are on the crystal's structure and ground state.", "r²SCAN can give a metal moments that are too large, or that the real one lacks, and can choose the wrong order."], "values": {"is_altermagnet": false, "largest_spin_moment_within_a_sphere_μB": 0.65}, "structure": {"cell": {"a": 3.434, "c": 8.585}, "sites": [["Ti", "2a", 0, 0, 0], ["Au", "4e", 0, 0, 0.3356]], "relaxed_in": "r²SCAN", "starting_structure": "a calculated one from the Materials Project"}, "ground_state": {"method": "r²SCAN", "program": "dft", "energy_above_hull_meV_per_atom": 0, "magnetic_order": "antiferromagnetic"}, "notes_on_the_results": {"notes": ["In the calculated order, spins are parallel out to 4.86 Å, and opposed in all of the Ti–Ti pairs at 4.93 Å and in none at 6.87 Å. The real crystal's pattern can be another.", "It isn't an altermagnet, since a translation takes one spin's atoms to the other's, which makes the two spins' bands the same at every k-point. None of the orders that were searched is one."]}}